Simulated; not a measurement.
{"material": "Fm-3m GdSb(100) on Fm-3m Cu(111)", "family": "joints between two conductors", "design": {"substrate": "Cu", "film": "GdSb", "fit": 1}, "method": "One abrupt interface between two stoichiometric slabs in vacuum, at 0 K, with the film strained to the substrate. Indices are on the axes of each space group's standard setting. Each crystal was relaxed beforehand in r²SCAN+rVV10 in VASP. The learned potential PET-MAD ranked its faces and endings, and with D3 chose the arrangement, and but for magnetic metals and some other magnets set the film's thinning and inner displacements and each slab's far face, which DFT holds as they are. r²SCAN+rVV10 in our DFT code (PAW, 480 eV, dipole correction) relaxed up to 6 Å on each side of the interface, and the same atoms of each slab alone, for up to three pairs of endings. The values are those of the pair with the highest work of separation less the cost of its two cuts, which is the potential's less what the bare slabs gain in DFT.", "check_against_measurements": {"summary": "The works were compared with published values for 30 pairs. The 6 pairs of solid elements, whose values rest on estimated surface energies, were 0.27 J/m² off (root mean square), but the 24 of a metal on a carbide, nitride or boride, mostly measured as liquid drops and then raised by 28% (the median by which the solid metals' calculated surface energies exceed their liquids' measured surface tensions), were 1.3 J/m² too high on average, and their differences hardly beat predicting none (1.15 against 1.26 J/m²). The work functions of 41 faces, nearly all of elements, were 0.31 eV off, and 0.11 eV too low on average. Works between other compounds, and the distance, are unchecked. About a fifth of the library was added after this comparison: most of its magnets, ordered alloys and semimetals, every crystal of over 24 atoms, and those with Pr, Nd or a noble gas.", "properties": {"work of separation": {"bar": "missed, with an error in a change of 1.18 J/m², against a bar of 0.45 and 1.44 for predicting no change", "least_change_taken_as_resolved": "1.45 J/m²"}, "contact potential": {"bar": "missed, with an error in a change of 0.41 eV, against a bar of 0.30 and 0.82 for predicting no change", "least_change_taken_as_resolved": "0.45 eV"}}}, "known_limit": "Where our DFT code holds a lanthanide's 4f shell in the core, it uses pslibrary's PAW files with an added f projector. That projector was set by agreement with VASP, so a repeat in VASP isn't wholly independent.", "warnings": ["The 4f electrons of Gd are held in the core, as for a trivalent atom, by pslibrary's PAW files with an added f projector that was set by agreement with VASP.", "Nothing tests how far the two crystals would react in time, or whether this interface could be grown. Other faces, endings or oxygen contents can give very different values."], "caution": "Some of these results are doubtful; see the notes after them.", "substrate": {"formula": "Cu", "space_group": "Fm-3m", "lattice_lengths_A": [3.569, 3.569, 3.569], "face": "(111)", "cells_in_the_ending": 1, "outer_planes_before_relaxing": "Cu, Cu at 2.1 Å", "bare_work_function_eV": 4.93}, "film": {"formula": "GdSb", "space_group": "Fm-3m", "lattice_lengths_A": [6.228, 6.228, 6.228], "face": "(100)", "cells_in_the_ending": 1, "outer_planes_before_relaxing": "GdSb, GdSb at 3.1 Å", "on_the_relaxed_bare_face": "each element's outermost atom lies at a depth of 0.0 Å for Sb and 0.2 Å for Gd", "note": "The lattice lengths are the unstrained crystal's, and the bare levels the strained film's.", "bare_work_function_eV": 4.1}, "fit": "4 cells of GdSb(100) on 14 of Cu(111), with [011] along [1-21], in 77.2 Å² and 116 atoms; the film is strained by +0.3% and −0.7% in the plane and +0.3% along its normal", "values": {"work_of_separation_J_per_m2": 1.93, "shortest_distance_across_A": 2.62, "contact_potential_eV": -0.83}, "standard_errors": {}, "definitions": {"work_of_separation_J_per_m2": "The energy to part the interface into two relaxed slabs, with the film still strained.", "shortest_distance_across_A": "The shortest distance between an atom of the substrate and one of the film.", "contact_potential_eV": "The film's work function less the substrate's, on the bare faces that join."}, "search": ["the learned potential PET-MAD, with D3's dispersion, relaxed 32 placings, and has a work of separation of 2.07 J/m² for this one", "GdSb ends, before relaxing and in one cell of its face, in GdSb, GdSb at 3.1 Å", "the potential has no spin, and was given Y in place of Gd"], "other_endings": [], "bonding": "shortest distance across 2.62 Å (Sb–Cu, the film's atom first); contacts within 1.17 times their covalent radii and 0.7 Å of both atoms' shortest: Sb–Cu 15.5 per nm² at 2.62–3.08 Å, Gd–Cu 15.5 per nm² at 2.85–3.31 Å", "structure": {"cell_A": [[0.0, 4.372, 0.0], [-17.668, 0.0, 0.0], [0.0, 0.0, 35.84]], "symbols": "Cu Cu Cu Cu Cu Cu Cu Cu Cu Cu Cu Cu Cu Cu Cu Cu Cu Cu Cu Cu Cu Cu Cu Cu Cu Cu Cu Cu Cu Cu Cu Cu Cu Cu Cu Cu Cu Cu Cu Cu Cu Cu Cu Cu Cu Cu Cu Cu Cu Cu Cu Cu Cu Cu Cu Cu Cu Cu Cu Cu Cu Cu Cu Cu Cu Cu Cu Cu Cu Cu Cu Cu Cu Cu Cu Cu Cu Cu Cu Cu Cu Cu Cu Cu Gd Sb Gd Sb Gd Sb Gd Sb Gd Sb Gd Sb Gd Sb Gd Sb Gd Sb Gd Sb Gd Sb Gd Sb Gd Sb Gd Sb Gd Sb Gd Sb", "substrate_atoms": 84, "positions_from_the_learned_potential_A": [[-13.88, 0.72, 6.94], [-15.14, 1.45, 8.97], [-15.14, 0.0, 11.0], [-13.88, 0.73, 13.03], [-15.13, 1.47, 15.06], [-15.13, 0.02, 17.1], [-15.14, 2.91, 6.94], [-16.41, 3.64, 8.97], [-16.4, 2.19, 11.0], [-15.14, 2.92, 13.04], [-16.4, 3.65, 15.1], [-16.42, 2.16, 17.09], [-11.36, 0.72, 6.94], [-12.62, 1.45, 8.97], [-12.61, 0.0, 11.0], [-11.35, 0.74, 13.03], [-12.64, 1.46, 15.05], [-12.6, 0.03, 17.15], [-12.62, 2.91, 6.94], [-13.88, 3.64, 8.97], [-13.88, 2.19, 11.0], [-12.61, 2.92, 13.04], [-13.86, 3.65, 15.08], [-13.89, 2.23, 17.16], [-8.83, 0.72, 6.94], [-10.1, 1.45, 8.97], [-10.09, 0.0, 11.0], [-8.83, 0.73, 13.03], [-10.07, 1.47, 15.05], [-10.1, 0.03, 17.14], [-10.1, 2.91, 6.94], [-11.36, 3.64, 8.97], [-11.35, 2.19, 11.0], [-10.1, 2.93, 13.04], [-11.35, 3.69, 15.09], [-11.35, 2.21, 17.01], [-6.31, 0.72, 6.94], [-7.57, 1.45, 8.97], [-7.57, 0.0, 11.0], [-6.31, 0.73, 13.04], [-7.58, 1.47, 15.06], [-7.58, 0.03, 17.11], [-7.57, 2.91, 6.94], [-8.83, 3.64, 8.97], [-8.83, 2.19, 11.0], [-7.57, 2.92, 13.04], [-8.84, 3.65, 15.08], [-8.82, 2.23, 17.15], [-3.79, 0.72, 6.94], [-5.05, 1.45, 8.97], [-5.04, 0.0, 11.0], [-3.78, 0.73, 13.03], [-5.03, 1.44, 15.05], [-5.05, 4.33, 17.16], [-5.05, 2.91, 6.94], [-6.31, 3.64, 8.97], [-6.3, 2.19, 11.0], [-5.05, 2.92, 13.04], [-6.31, 3.65, 15.1], [-6.28, 2.16, 17.08], [-1.26, 0.72, 6.94], [-2.52, 1.45, 8.97], [-2.52, 0.0, 11.0], [-1.26, 0.72, 13.03], [-2.52, 1.46, 15.06], [-2.52, 4.36, 17.04], [-2.52, 2.91, 6.94], [-3.79, 3.64, 8.97], [-3.78, 2.19, 11.0], [-2.52, 2.92, 13.04], [-3.8, 3.62, 15.08], [-3.77, 2.16, 17.14], [-16.4, 0.72, 6.94], [-0.0, 1.45, 8.97], [-17.66, 0.0, 11.0], [-16.4, 0.73, 13.04], [-0.0, 1.44, 15.05], [-17.65, 4.33, 17.16], [-17.67, 2.91, 6.94], [-1.26, 3.64, 8.97], [-1.26, 2.19, 11.0], [-17.66, 2.92, 13.04], [-1.24, 3.62, 15.08], [-1.26, 2.15, 17.14], [-0.26, 1.06, 28.65], [-2.47, 3.25, 28.9], [-2.46, 3.25, 25.74], [-0.26, 1.06, 25.66], [-0.26, 1.08, 22.58], [-2.47, 3.26, 22.67], [-2.47, 3.29, 19.66], [-0.26, 1.13, 19.47], [-13.51, 1.06, 28.65], [-15.72, 3.25, 28.9], [-15.71, 3.25, 25.74], [-13.51, 1.06, 25.66], [-13.51, 1.06, 22.58], [-15.72, 3.26, 22.68], [-15.72, 3.25, 19.67], [-13.53, 1.02, 19.47], [-9.09, 1.06, 28.65], [-11.3, 3.25, 28.9], [-11.3, 3.25, 25.74], [-9.09, 1.06, 25.66], [-9.1, 1.06, 22.57], [-11.31, 3.25, 22.67], [-11.31, 3.2, 19.64], [-9.09, 1.0, 19.46], [-4.68, 1.06, 28.65], [-6.88, 3.25, 28.9], [-6.88, 3.25, 25.74], [-4.67, 1.06, 25.66], [-4.68, 1.08, 22.58], [-6.89, 3.25, 22.68], [-6.88, 3.24, 19.67], [-4.68, 1.12, 19.47]], "relaxed_positions_A": [[-13.88, 0.72, 6.94], [-15.14, 1.45, 8.97], [-15.14, 0.0, 11.0], [-13.88, 0.73, 13.05], [-15.13, 1.48, 15.09], [-15.13, 0.03, 17.12], [-15.14, 2.91, 6.94], [-16.41, 3.64, 8.97], [-16.4, 2.19, 11.0], [-15.14, 2.92, 13.06], [-16.4, 3.65, 15.13], [-16.42, 2.16, 17.13], [-11.36, 0.72, 6.94], [-12.62, 1.45, 8.97], [-12.61, 0.0, 11.0], [-11.35, 0.74, 13.05], [-12.63, 1.48, 15.08], [-12.61, 0.05, 17.18], [-12.62, 2.91, 6.94], [-13.88, 3.64, 8.97], [-13.88, 2.19, 11.0], [-12.61, 2.93, 13.05], [-13.86, 3.66, 15.1], [-13.89, 2.24, 17.2], [-8.83, 0.72, 6.94], [-10.1, 1.45, 8.97], [-10.09, 0.0, 11.0], [-8.83, 0.73, 13.04], [-10.07, 1.49, 15.08], [-10.1, 0.06, 17.18], [-10.1, 2.91, 6.94], [-11.36, 3.64, 8.97], [-11.35, 2.19, 11.0], [-10.1, 2.93, 13.05], [-11.35, 3.7, 15.12], [-11.36, 2.23, 17.05], [-6.31, 0.72, 6.94], [-7.57, 1.45, 8.97], [-7.57, 0.0, 11.0], [-6.31, 0.73, 13.06], [-7.58, 1.48, 15.09], [-7.57, 0.05, 17.14], [-7.57, 2.91, 6.94], [-8.83, 3.64, 8.97], [-8.83, 2.19, 11.0], [-7.57, 2.93, 13.06], [-8.84, 3.67, 15.11], [-8.82, 2.26, 17.2], [-3.79, 0.72, 6.94], [-5.05, 1.45, 8.97], [-5.04, 0.0, 11.0], [-3.78, 0.73, 13.05], [-5.04, 1.45, 15.09], [-5.04, 4.34, 17.21], [-5.05, 2.91, 6.94], [-6.31, 3.64, 8.97], [-6.3, 2.19, 11.0], [-5.05, 2.92, 13.05], [-6.31, 3.66, 15.13], [-6.29, 2.17, 17.11], [-1.26, 0.72, 6.94], [-2.52, 1.45, 8.97], [-2.52, 0.0, 11.0], [-1.26, 0.72, 13.05], [-2.52, 1.47, 15.08], [-2.52, 4.35, 17.05], [-2.52, 2.91, 6.94], [-3.79, 3.64, 8.97], [-3.78, 2.19, 11.0], [-2.52, 2.92, 13.05], [-3.8, 3.63, 15.1], [-3.77, 2.16, 17.17], [-16.4, 0.72, 6.94], [-0.0, 1.45, 8.97], [-17.66, 0.0, 11.0], [-16.4, 0.73, 13.06], [0.0, 1.44, 15.09], [-17.66, 4.32, 17.21], [-17.67, 2.91, 6.94], [-1.26, 3.64, 8.97], [-1.26, 2.19, 11.0], [-17.66, 2.91, 13.06], [-1.24, 3.63, 15.1], [-1.27, 2.15, 17.17], [-0.27, 1.09, 28.79], [-2.48, 3.28, 29.04], [-2.47, 3.27, 25.89], [-0.26, 1.09, 25.81], [-0.26, 1.09, 22.72], [-2.47, 3.28, 22.77], [-2.47, 3.33, 19.71], [-0.25, 1.15, 19.53], [-13.52, 1.09, 28.79], [-15.73, 3.28, 29.04], [-15.72, 3.27, 25.89], [-13.52, 1.09, 25.81], [-13.51, 1.08, 22.72], [-15.72, 3.27, 22.78], [-15.72, 3.28, 19.74], [-13.52, 1.05, 19.53], [-9.1, 1.09, 28.79], [-11.31, 3.28, 29.04], [-11.3, 3.27, 25.89], [-9.1, 1.09, 25.81], [-9.1, 1.08, 22.72], [-11.3, 3.26, 22.77], [-11.3, 3.22, 19.72], [-9.09, 1.04, 19.53], [-4.69, 1.09, 28.79], [-6.89, 3.28, 29.04], [-6.89, 3.27, 25.89], [-4.68, 1.09, 25.81], [-4.68, 1.09, 22.72], [-6.89, 3.27, 22.78], [-6.89, 3.27, 19.74], [-4.69, 1.14, 19.54]], "largest_force_eV_per_A": 0.039}, "notes_on_the_results": {"warnings": ["GdSb has few states at its Fermi level, which its faces, strain or doping can therefore move, and it's calculated without spin–orbit coupling."]}, "run_times": ["structure search with the learned potential PET-MAD and D3 (116 atoms): 116 s on 16 vCPUs (AMD EPYC).", "r²SCAN+rVV10 relaxation of a slab in our DFT code, 2 runs (32 to 116 atoms): 122 to 2,565 s each on 16 vCPUs (AMD EPYC, Intel Xeon).", "r²SCAN+rVV10 single point of a slab in our DFT code (116 atoms): 1,985 s on 60 vCPUs (AMD EPYC).", "r²SCAN+rVV10 relaxation of a slab in our DFT code (84 atoms): 139 s on 16 vCPUs (AMD EPYC).", "r²SCAN+rVV10 single point of a slab in our DFT code (84 atoms): 156 s on 60 vCPUs (AMD EPYC).", "r²SCAN+rVV10 single point of a slab in our DFT code (32 atoms): 171 s on 16 vCPUs (AMD EPYC)."]}